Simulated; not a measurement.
{"material": "Ti₂Pd on AlGaN₂(000-1)", "family": "contacts to nitride semiconductors", "design": {"semiconductor": "AlGaN2", "face": "(000-1)", "contact": "Ti2Pd"}, "name": "Ti₂Pd on AlGaN₂(000-1)", "semiconductor": "AlGaN2", "semiconductor_face": "(000-1)", "contact": "Ti2Pd", "contact_structure": "relaxed from COD 1522585", "contact_space_group": "I4/mmm", "spin": "none, so any magnetic order is left out", "terminating_element": null, "segregated_element": null, "method": "Periodic cells of alternating semiconductor and contact, each with two interfaces and its own orientation of the contact, which takes the strain. The learned potential PET-MAD chose each cell's endings and arrangement. Our DFT code then relaxed all but the semiconductor's middle in r²SCAN (PAW, 480 eV). A barrier joins r²SCAN's Fermi level to the bulk's HSE06 band edges through the electrostatic potential in that middle, with spin–orbit coupling in the valence edge. It is the named face's, and the interface energy is the mean of that face's and the opposite one's. The interface energy is against the bulk semiconductor and the strained contact, whose strain energy is the learned potential's, at the chemical potentials given, which are in the middle of any range that is left free, and against the pure element for any added atoms. That with no reservoir has each cell at the potentials that favour it least, of those that the two crystals allow with the difference between the two mixed elements held as given. A relaxation has settled once its forces are under 0.12 eV/Å and the next step promises under 0.03 eV, or once they are under 0.35 eV/Å and two steps have gained under 0.03 eV.", "check_against_measurements": {"summary": "This method failed its comparison with measurements on such contacts. Against published electron barriers of 13 contacts on GaN and AlN, it was 1.16 eV off (root mean square), though studies of n-type and p-type layers differ by more than that among themselves. Within one study, the difference between two contacts was 1.00 eV off, which is worse than the 0.42 eV of predicting none. AlGaN₂, BN, most compounds and interface energies are unchecked. That comparison came before the search was made to favour stoichiometric faces, and a rerun of most of its cases was still worse than predicting none. The calculated gaps of GaN and AlN are 3.15 and 5.61 eV, against a measured 3.43 (Liu et al., MRS Proceedings) and 6.02 (Physical Review B 82, 075208, 2010). So these values are this method's, and aren't known to be a real contact's.", "properties": {}}, "notes": ["across this face the ordered alloy is a stack of pure planes, and each face is tried with only three of its four endings, so which parent compound's layer the contact meets, and a surplus of up to a plane, needn't be a preference", "on this polar face the barrier is rough, as the potential's slope in the semiconductor's middle is followed in a straight line to the face", "every interface is clean and at 0 K; the search lets the outer 3 to 4 Å of each crystal mix, which for a reactive metal can take up most or all of the contact, as that may be only 11 Å thick", "the search is short and can miss the lowest arrangement, and the barriers have no image lowering or band bending", "the k-mesh is shifted to leave out the zone's centre, so states at a band's very edge aren't sampled; a negative barrier means that the Fermi level lies in the band, and its size is rough", "VASP supplied the band edges' small steps from the k-mesh to the true extrema, and the spin–orbit shift", "the two mixed elements' chemical potentials differ as the energies of formation of AlN and GaN do, or as nearly as the contact allows", "in choosing the cells, any more or less N than a stoichiometric face has was priced at whichever end of the semiconductor's range of chemical potentials favours it least", "AlGaN₂ is an ordered crystal, which stands for the alloy with equal parts", "the search could add or remove outer atoms, so the element that meets the contact needn't be the one that usually ends this face"], "caution": "Some of these results are doubtful; see the notes after them.", "electron_barrier_eV": 1.33, "hole_barrier_eV": 2.85, "hse06_band_gap_eV": 4.18, "interface_energy_J_per_m2": -0.53, "interface_energy_with_no_reservoir_J_per_m2": 0.4, "values_are": "means over the cells", "cells_without_a_result": 0, "barrier_standard_error_eV": 0.18, "barrier_standard_error_is": "from these cells' scatter", "chemical_potentials_against_the_elements_eV": {"Al": -2.6, "Ga": -0.65, "N": -0.65, "Ti": -0.35, "Pd": -0.7}, "cells": [{"contact_face": "(101)", "contact_strains_percent": [4.7, 1.4], "area_angstrom2": 68.5, "formula": "Al32Ga32N72Pd16Ti40", "electron_barrier_eV": 1.39, "hole_barrier_eV": 2.79, "interface_energy_J_per_m2": -0.62, "rough_electron_barrier_at_the_opposite_face_eV": 1.05, "k_mesh": [4, 4, 1], "largest_force_eV_per_angstrom": 0.105, "relaxation_settled": true, "thickest_mixed_layer_angstrom": 0.0, "contact_atoms": 56, "contact_atoms_over_3.6_angstrom_from_the_semiconductors": 34, "structure_from_the_learned_potential": {"lattice_angstrom": [[6.291, 0.0, 0.0], [0.0, 10.896, 0.0], [1.57, -2.306, 35.119]], "species": ["Ti", "Ti", "Ti", "Ti", "Pd", "Pd", "Pd", "Pd", "Ti", "Ti", "Ti", "Ti", "Ti", "Ti", "Ti", "Ti", "N", "N", "N", "N", "N", "N", "N", "N", "Ga", "Ga", "Ga", "Ga", "Ga", "Ga", "Ga", "Ga", "N", "N", "N", "N", "N", "N", "N", "N", "Al", "Al", "Al", "Al", "Al", "Al", "Al", "Al", "N", "N", "N", "N", "N", "N", "N", "N", "Ga", "Ga", "Ga", "Ga", "Ga", "Ga", "Ga", "Ga", "N", "N", "N", "N", "N", "N", "N", "N", "Al", "Al", "Al", "Al", "Al", "Al", "Al", "Al", "N", "N", "N", "N", "N", "N", "N", "N", "Ga", "Ga", "Ga", "Ga", "Ga", "Ga", "Ga", "Ga", "N", "N", "N", "N", "N", "N", "N", "N", "Al", "Al", "Al", "Al", "Al", "Al", "Al", "Al", "N", "N", "N", "N", "N", "N", "N", "N", "Ga", "Ga", "Ga", "Ga", "Ga", "Ga", "Ga", "Ga", "N", "N", "N", "N", "N", "N", "N", "N", "Al", "Al", "Al", "Al", "Al", "Al", "Al", "Al", "N", "N", "N", "N", "N", "N", "N", "N", "Ti", "Ti", "Ti", "Ti", "Ti", "Ti", "Ti", "Ti", "Pd", "Pd", "Pd", "Pd", "Ti", "Ti", "Ti", "Ti", "Ti", "Ti", "Ti", "Ti", "Pd", "Pd", "Pd", "Pd", "Ti", "Ti", "Ti", "Ti", "Ti", "Ti", "Ti", "Ti", "Pd", "Pd", "Pd", "Pd", "Ti", "Ti", "Ti", "Ti"], "cartesian_positions_angstrom": [[1.585, 6.526, -13.389], [4.73, 6.526, -13.389], [3.151, 1.154, -13.357], [6.296, 1.154, -13.357], [3.158, 4.357, -12.806], [0.013, 4.357, -12.806], [4.722, 9.908, -12.739], [1.576, 9.908, -12.739], [4.722, 2.689, -10.941], [1.577, 2.689, -10.941], [1.574, 8.226, -10.707], [4.72, 8.226, -10.707], [3.152, 0.057, -10.612], [6.297, 0.057, -10.612], [3.146, 5.469, -10.539], [6.292, 5.469, -10.539], [3.149, 3.589, -9.962], [6.294, 3.589, -9.962], [1.574, 6.392, -9.863], [4.719, 6.392, -9.863], [1.578, 0.969, -9.868], [4.723, 0.969, -9.868], [3.147, 9.064, -9.884], [6.292, 9.064, -9.884], [3.147, 3.602, -7.978], [6.292, 3.602, -7.978], [1.575, 0.926, -7.902], [4.72, 0.926, -7.902], [3.147, 9.078, -7.9], [6.292, 9.078, -7.9], [1.574, 6.36, -7.872], [4.72, 6.36, -7.872], [6.292, 5.427, -7.298], [3.147, 5.427, -7.298], [0.002, 0.001, -7.287], [3.147, 0.001, -7.287], [4.719, 8.177, -7.269], [1.574, 8.177, -7.269], [4.719, 2.735, -7.287], [1.574, 2.735, -7.287], [6.292, 5.436, -5.376], [1.574, 8.173, -5.36], [0.002, 0.003, -5.37], [1.574, 2.729, -5.378], [3.147, 5.436, -5.376], [4.72, 8.173, -5.36], [3.147, 10.898, -5.37], [4.72, 2.73, -5.378], [4.719, 6.351, -4.83], [0.001, 9.081, -4.82], [4.719, 0.909, -4.827], [0.001, 3.629, -4.82], [1.573, 6.351, -4.83], [3.146, 9.081, -4.82], [1.574, 0.909, -4.827], [3.146, 3.629, -4.82], [4.718, 6.356, -2.846], [0.0, 9.08, -2.846], [4.718, 0.908, -2.846], [0.0, 3.632, -2.846], [1.573, 6.356, -2.846], [3.145, 9.08, -2.846], [1.573, 0.908, -2.846], [3.145, 3.632, -2.846], [6.291, 5.448, -2.178], [1.573, 8.172, -2.178], [0.0, 0.0, -2.178], [1.573, 2.724, -2.178], [3.145, 5.448, -2.178], [4.718, 8.172, -2.178], [3.145, 10.896, -2.178], [4.718, 2.724, -2.178], [6.291, 5.448, -0.286], [1.573, 8.172, -0.286], [0.0, 0.0, -0.286], [1.573, 2.724, -0.286], [3.145, 5.448, -0.286], [4.718, 8.172, -0.286], [3.145, 10.896, -0.286], [4.718, 2.724, -0.286], [4.718, 6.356, 0.286], [0.0, 9.08, 0.286], [4.718, 0.908, 0.286], [0.0, 3.632, 0.286], [1.573, 6.356, 0.286], [3.145, 9.08, 0.286], [1.573, 0.908, 0.286], [3.145, 3.632, 0.286], [4.718, 6.356, 2.252], [0.0, 9.08, 2.252], [4.718, 0.908, 2.252], [0.0, 3.632, 2.252], [1.573, 6.356, 2.252], [3.145, 9.08, 2.252], [1.573, 0.908, 2.252], [3.145, 3.632, 2.252], [6.291, 5.448, 2.919], [1.573, 8.172, 2.919], [0.0, 0.0, 2.919], [1.573, 2.724, 2.919], [3.145, 5.448, 2.919], [4.718, 8.172, 2.919], [3.145, 10.896, 2.919], [4.718, 2.724, 2.919], [6.292, 5.446, 4.8], [1.574, 8.179, 4.804], [0.001, 0.0, 4.806], [1.574, 2.721, 4.805], [3.146, 5.447, 4.8], [4.719, 8.179, 4.804], [3.147, 10.897, 4.806], [4.719, 2.721, 4.805], [4.718, 6.36, 5.376], [0.0, 9.085, 5.405], [4.719, 0.903, 5.406], [0.0, 3.628, 5.393], [1.573, 6.36, 5.376], [3.146, 9.086, 5.405], [1.573, 0.903, 5.406], [3.146, 3.628, 5.393], [4.718, 6.367, 7.313], [1.573, 6.367, 7.313], [0.0, 3.62, 7.34], [3.146, 3.62, 7.34], [4.718, 0.9, 7.358], [1.573, 0.9, 7.358], [3.146, 9.096, 7.358], [0.0, 9.096, 7.358], [3.145, 5.453, 7.984], [6.29, 5.454, 7.984], [1.572, 8.173, 8.024], [4.718, 2.713, 8.034], [4.718, 8.173, 8.024], [1.572, 2.713, 8.034], [0.0, 0.012, 8.082], [3.146, 0.011, 8.082], [3.146, 5.462, 9.838], [6.291, 5.462, 9.838], [1.574, 8.175, 9.893], [4.72, 8.175, 9.893], [1.574, 2.696, 9.91], [4.719, 2.696, 9.91], [0.003, 0.02, 9.974], [3.148, 0.019, 9.975], [0.001, 3.655, 10.398], [3.146, 3.655, 10.398], [1.574, 6.334, 10.452], [4.719, 6.334, 10.452], [0.002, 9.084, 10.475], [3.147, 9.084, 10.476], [4.72, 0.911, 10.618], [1.575, 0.911, 10.618], [-0.0, 3.557, 12.315], [3.145, 3.556, 12.315], [6.289, 8.723, 12.406], [3.144, 8.722, 12.406], [1.564, 6.476, 12.42], [4.715, 6.476, 12.42], [1.574, 1.25, 12.659], [4.719, 1.25, 12.659], [3.151, 10.471, 14.175], [0.006, 10.472, 14.176], [4.721, 4.586, 14.216], [1.576, 4.586, 14.216], [4.725, 8.216, 14.861], [1.578, 8.216, 14.861], [3.15, 2.551, 14.948], [0.004, 2.551, 14.948], [0.005, 6.016, 15.836], [4.722, 0.523, 16.002], [3.15, 6.016, 15.836], [1.576, 0.523, 16.002], [0.004, 9.244, 16.84], [4.724, 3.872, 16.897], [3.149, 9.243, 16.84], [1.579, 3.872, 16.897], [0.005, 1.845, 17.894], [4.722, 7.256, 17.808], [3.15, 1.846, 17.894], [1.576, 7.257, 17.808], [0.005, 5.109, 18.747], [4.723, 10.481, 18.761], [3.15, 5.109, 18.747], [1.578, 10.481, 18.761], [0.006, 8.512, 19.728], [4.725, 3.172, 19.748], [3.151, 8.512, 19.728], [1.579, 3.172, 19.748], [0.006, 0.904, 20.644], [4.724, 6.358, 20.68], [3.151, 0.904, 20.644], [1.578, 6.358, 20.68]]}, "structure_relaxed_in_r2scan": {"lattice_angstrom": [[6.291, 0.0, 0.0], [0.0, 10.896, 0.0], [1.566, -2.344, 35.041]], "species": ["Ti", "Ti", "Ti", "Ti", "Pd", "Pd", "Pd", "Pd", "Ti", "Ti", "Ti", "Ti", "Ti", "Ti", "Ti", "Ti", "N", "N", "N", "N", "N", "N", "N", "N", "Ga", "Ga", "Ga", "Ga", "Ga", "Ga", "Ga", "Ga", "N", "N", "N", "N", "N", "N", "N", "N", "Al", "Al", "Al", "Al", "Al", "Al", "Al", "Al", "N", "N", "N", "N", "N", "N", "N", "N", "Ga", "Ga", "Ga", "Ga", "Ga", "Ga", "Ga", "Ga", "N", "N", "N", "N", "N", "N", "N", "N", "Al", "Al", "Al", "Al", "Al", "Al", "Al", "Al", "N", "N", "N", "N", "N", "N", "N", "N", "Ga", "Ga", "Ga", "Ga", "Ga", "Ga", "Ga", "Ga", "N", "N", "N", "N", "N", "N", "N", "N", "Al", "Al", "Al", "Al", "Al", "Al", "Al", "Al", "N", "N", "N", "N", "N", "N", "N", "N", "Ga", "Ga", "Ga", "Ga", "Ga", "Ga", "Ga", "Ga", "N", "N", "N", "N", "N", "N", "N", "N", "Al", "Al", "Al", "Al", "Al", "Al", "Al", "Al", "N", "N", "N", "N", "N", "N", "N", "N", "Ti", "Ti", "Ti", "Ti", "Ti", "Ti", "Ti", "Ti", "Pd", "Pd", "Pd", "Pd", "Ti", "Ti", "Ti", "Ti", "Ti", "Ti", "Ti", "Ti", "Pd", "Pd", "Pd", "Pd", "Ti", "Ti", "Ti", "Ti", "Ti", "Ti", "Ti", "Ti", "Pd", "Pd", "Pd", "Pd", "Ti", "Ti", "Ti", "Ti"], "cartesian_positions_angstrom": [[1.584, 6.547, -13.308], [4.729, 6.547, -13.308], [3.154, 1.169, -13.289], [6.299, 1.169, -13.289], [3.157, 4.316, -12.786], [0.011, 4.316, -12.786], [4.726, 9.929, -12.75], [1.58, 9.928, -12.75], [4.719, 2.707, -10.962], [1.574, 2.707, -10.962], [1.572, 8.228, -10.741], [4.718, 8.228, -10.741], [3.146, 0.083, -10.609], [6.291, 0.083, -10.609], [3.145, 5.467, -10.521], [6.29, 5.467, -10.521], [3.146, 3.606, -9.941], [6.292, 3.606, -9.941], [1.572, 6.391, -9.855], [4.717, 6.391, -9.855], [1.574, 0.98, -9.876], [4.719, 0.98, -9.876], [3.145, 9.063, -9.91], [6.29, 9.063, -9.91], [3.146, 3.606, -7.987], [6.291, 3.606, -7.987], [1.573, 0.931, -7.928], [4.718, 0.931, -7.928], [3.145, 9.075, -7.941], [6.291, 9.075, -7.941], [1.572, 6.358, -7.892], [4.718, 6.358, -7.892], [6.29, 5.43, -7.28], [3.145, 5.43, -7.28], [0.0, -0.002, -7.29], [3.146, -0.002, -7.29], [4.718, 8.179, -7.271], [1.573, 8.179, -7.271], [4.718, 2.734, -7.275], [1.573, 2.734, -7.275], [6.29, 5.438, -5.38], [1.573, 8.175, -5.373], [-0.0, 0.002, -5.385], [1.573, 2.729, -5.384], [3.146, 5.438, -5.38], [4.718, 8.176, -5.373], [3.146, 10.897, -5.385], [4.718, 2.729, -5.384], [4.718, 6.356, -4.815], [0.0, 9.083, -4.81], [4.718, 0.91, -4.815], [0.0, 3.631, -4.806], [1.573, 6.355, -4.815], [3.145, 9.083, -4.81], [1.573, 0.909, -4.815], [3.145, 3.63, -4.806], [4.718, 6.356, -2.846], [0.0, 9.08, -2.846], [4.718, 0.908, -2.846], [0.0, 3.632, -2.846], [1.573, 6.356, -2.846], [3.145, 9.08, -2.846], [1.573, 0.908, -2.846], [3.145, 3.632, -2.846], [6.291, 5.448, -2.178], [1.573, 8.172, -2.178], [0.0, 0.0, -2.178], [1.573, 2.724, -2.178], [3.145, 5.448, -2.178], [4.718, 8.172, -2.178], [3.145, 10.896, -2.178], [4.718, 2.724, -2.178], [6.291, 5.448, -0.286], [1.573, 8.172, -0.286], [0.0, 0.0, -0.286], [1.573, 2.724, -0.286], [3.145, 5.448, -0.286], [4.718, 8.172, -0.286], [3.145, 10.896, -0.286], [4.718, 2.724, -0.286], [4.718, 6.356, 0.286], [0.0, 9.08, 0.286], [4.718, 0.908, 0.286], [0.0, 3.632, 0.286], [1.573, 6.356, 0.286], [3.145, 9.08, 0.286], [1.573, 0.908, 0.286], [3.145, 3.632, 0.286], [4.718, 6.356, 2.252], [0.0, 9.08, 2.252], [4.718, 0.908, 2.252], [0.0, 3.632, 2.252], [1.573, 6.356, 2.252], [3.145, 9.08, 2.252], [1.573, 0.908, 2.252], [3.145, 3.632, 2.252], [6.291, 5.448, 2.919], [1.573, 8.172, 2.919], [0.0, 0.0, 2.919], [1.573, 2.724, 2.919], [3.145, 5.448, 2.919], [4.718, 8.172, 2.919], [3.145, 10.896, 2.919], [4.718, 2.724, 2.919], [6.291, 5.449, 4.808], [1.573, 8.182, 4.814], [0.0, 0.004, 4.815], [1.573, 2.723, 4.817], [3.146, 5.449, 4.808], [4.718, 8.182, 4.814], [3.146, 10.9, 4.815], [4.718, 2.723, 4.817], [4.719, 6.365, 5.369], [0.0, 9.09, 5.398], [4.719, 0.905, 5.401], [0.0, 3.634, 5.385], [1.573, 6.365, 5.369], [3.146, 9.091, 5.398], [1.573, 0.905, 5.401], [3.146, 3.634, 5.385], [4.719, 6.371, 7.318], [1.573, 6.371, 7.318], [0.001, 3.628, 7.348], [3.146, 3.628, 7.348], [4.719, 0.899, 7.37], [1.574, 0.899, 7.37], [3.146, 9.105, 7.364], [0.001, 9.105, 7.364], [3.146, 5.464, 7.969], [6.292, 5.464, 7.969], [1.573, 8.18, 8.001], [4.719, 2.716, 8.001], [4.719, 8.18, 8.001], [1.574, 2.716, 8.001], [0.001, 0.012, 8.077], [3.146, 0.012, 8.077], [3.146, 5.48, 9.849], [6.292, 5.48, 9.849], [1.574, 8.177, 9.885], [4.719, 8.177, 9.885], [1.574, 2.698, 9.896], [4.719, 2.698, 9.896], [0.001, 0.023, 10.005], [3.146, 0.023, 10.005], [0.001, 3.659, 10.337], [3.146, 3.659, 10.337], [1.574, 6.352, 10.445], [4.719, 6.352, 10.445], [0.001, 9.078, 10.471], [3.146, 9.078, 10.471], [4.719, 0.926, 10.603], [1.574, 0.926, 10.603], [0.002, 3.633, 12.248], [3.147, 3.633, 12.249], [6.292, 8.7, 12.403], [3.147, 8.699, 12.403], [1.573, 6.431, 12.43], [4.72, 6.431, 12.43], [1.575, 1.322, 12.658], [4.72, 1.322, 12.658], [3.148, 10.506, 14.078], [0.002, 10.506, 14.078], [4.72, 4.437, 14.161], [1.575, 4.437, 14.161], [4.72, 8.243, 14.805], [1.575, 8.243, 14.805], [3.148, 2.498, 14.936], [0.002, 2.498, 14.936], [0.003, 6.06, 15.704], [4.721, 0.51, 15.963], [3.148, 6.06, 15.704], [1.576, 0.51, 15.963], [0.003, 9.219, 16.78], [4.721, 3.853, 16.863], [3.148, 9.219, 16.78], [1.576, 3.853, 16.863], [0.003, 1.824, 17.876], [4.721, 7.226, 17.731], [3.149, 1.824, 17.876], [1.576, 7.226, 17.731], [0.003, 5.097, 18.687], [4.721, 10.487, 18.724], [3.148, 5.097, 18.687], [1.576, 10.487, 18.724], [0.003, 8.472, 19.63], [4.721, 3.147, 19.701], [3.148, 8.472, 19.63], [1.576, 3.147, 19.701], [0.004, 0.837, 20.642], [4.721, 6.278, 20.662], [3.149, 0.837, 20.642], [1.576, 6.278, 20.662]]}}, {"contact_face": "(101)", "contact_strains_percent": [4.7, 1.4], "area_angstrom2": 68.5, "formula": "Al30Ga32N72Pd16Ti42", "electron_barrier_eV": 0.99, "hole_barrier_eV": 3.2, "interface_energy_J_per_m2": -0.59, "rough_electron_barrier_at_the_opposite_face_eV": 0.89, "depth_of_the_deepest_atom_whose_bonding_differs_from_the_bulks_angstrom": 5.2, "k_mesh": [4, 4, 1], "largest_force_eV_per_angstrom": 0.112, "relaxation_settled": true, "thickest_mixed_layer_angstrom": 1.8, "contact_atoms": 58, "contact_atoms_over_3.6_angstrom_from_the_semiconductors": 30, "structure_from_the_learned_potential": {"lattice_angstrom": [[6.291, 0.0, 0.0], [0.0, 10.896, 0.0], [0.208, 0.366, 34.925]], "species": ["Ti", "Ti", "Ti", "Ti", "Pd", "Pd", "Pd", "Pd", "Ti", "Ti", "Ti", "Ti", "N", "N", "Ti", "Ti", "N", "Ti", "Ti", "N", "N", "N", "N", "N", "Ti", "Ti", "N", "Ga", "N", "Ga", "Ga", "N", "N", "N", "N", "N", "Ga", "N", "Ga", "Ga", "Ga", "Ga", "Al", "Al", "Al", "Al", "Al", "Al", "Al", "Al", "N", "N", "N", "N", "N", "N", "N", "N", "Ga", "Ga", "Ga", "Ga", "Ga", "Ga", "Ga", "Ga", "N", "N", "N", "N", "N", "N", "N", "N", "Al", "Al", "Al", "Al", "Al", "Al", "Al", "Al", "N", "N", "N", "N", "N", "N", "N", "N", "Ga", "Ga", "Ga", "Ga", "Ga", "Ga", "Ga", "Ga", "N", "N", "N", "N", "N", "N", "N", "N", "Al", "Al", "Al", "Al", "Al", "Al", "Al", "Al", "N", "N", "N", "N", "N", "N", "N", "N", "Ga", "Ga", "Ga", "Ga", "Ga", "Ga", "Ga", "Ga", "N", "N", "N", "N", "N", "N", "N", "N", "Al", "Al", "Al", "Al", "Al", "Al", "Ti", "Ti", "N", "N", "N", "N", "N", "N", "N", "N", "Ti", "Ti", "Ti", "Ti", "Ti", "Ti", "Pd", "Pd", "Pd", "Pd", "Ti", "Ti", "Ti", "Ti", "Ti", "Ti", "Ti", "Ti", "Pd", "Pd", "Pd", "Pd", "Ti", "Ti", "Ti", "Ti", "Ti", "Ti", "Ti", "Ti", "Pd", "Pd", "Pd", "Pd", "Ti", "Ti", "Ti", "Ti"], "cartesian_positions_angstrom": [[-0.2, 9.088, -13.739], [2.944, 9.017, -13.393], [1.352, 3.714, -13.829], [4.511, 3.717, -13.79], [4.49, 0.321, -13.086], [1.371, 0.372, -13.075], [2.942, 5.64, -12.882], [-0.199, 5.695, -12.85], [6.008, 2.391, -11.755], [2.999, 2.39, -11.804], [4.688, 7.658, -11.51], [1.22, 7.712, -11.497], [4.449, 1.008, -11.114], [1.255, 0.999, -11.111], [1.363, 4.78, -10.772], [4.512, 4.634, -10.66], [2.958, 8.643, -11.257], [2.888, 10.675, -10.545], [-0.316, 10.68, -10.688], [-0.19, 8.706, -10.509], [-0.134, 3.598, -9.966], [4.408, 6.432, -9.881], [1.526, 6.476, -9.87], [2.902, 3.608, -9.968], [1.508, 2.218, -9.574], [2.984, 7.713, -9.475], [2.668, 0.804, -8.88], [-0.126, 8.922, -8.426], [-0.351, 0.015, -8.739], [4.354, 0.814, -7.903], [3.062, 3.604, -7.918], [4.692, 8.143, -7.407], [1.497, 8.205, -7.472], [3.052, 5.415, -7.283], [1.4, 2.687, -7.361], [4.585, 2.638, -7.275], [1.196, 0.532, -7.491], [-0.112, 5.376, -7.274], [3.155, 9.513, -7.724], [-0.205, 3.589, -7.953], [1.426, 6.267, -7.905], [4.66, 6.285, -7.932], [6.248, 5.428, -5.36], [1.537, 8.175, -5.481], [0.106, 0.001, -5.277], [1.544, 2.729, -5.411], [3.109, 5.449, -5.372], [4.725, 8.16, -5.453], [3.204, 10.861, -5.338], [4.688, 2.705, -5.37], [4.69, 6.359, -4.844], [-0.007, 9.07, -4.854], [4.776, 0.888, -4.82], [-0.028, 3.613, -4.832], [1.532, 6.368, -4.866], [3.133, 9.035, -4.872], [1.67, 0.942, -4.755], [3.118, 3.63, -4.843], [4.718, 6.356, -2.846], [0.0, 9.08, -2.846], [4.718, 0.908, -2.846], [0.0, 3.632, -2.846], [1.573, 6.356, -2.846], [3.145, 9.08, -2.846], [1.573, 0.908, -2.846], [3.145, 3.632, -2.846], [6.291, 5.448, -2.178], [1.573, 8.172, -2.178], [0.0, 0.0, -2.178], [1.573, 2.724, -2.178], [3.145, 5.448, -2.178], [4.718, 8.172, -2.178], [3.145, 10.896, -2.178], [4.718, 2.724, -2.178], [6.291, 5.448, -0.286], [1.573, 8.172, -0.286], [0.0, 0.0, -0.286], [1.573, 2.724, -0.286], [3.145, 5.448, -0.286], [4.718, 8.172, -0.286], [3.145, 10.896, -0.286], [4.718, 2.724, -0.286], [4.718, 6.356, 0.286], [0.0, 9.08, 0.286], [4.718, 0.908, 0.286], [0.0, 3.632, 0.286], [1.573, 6.356, 0.286], [3.145, 9.08, 0.286], [1.573, 0.908, 0.286], [3.145, 3.632, 0.286], [4.718, 6.356, 2.252], [0.0, 9.08, 2.252], [4.718, 0.908, 2.252], [0.0, 3.632, 2.252], [1.573, 6.356, 2.252], [3.145, 9.08, 2.252], [1.573, 0.908, 2.252], [3.145, 3.632, 2.252], [6.291, 5.448, 2.919], [1.573, 8.172, 2.919], [0.0, 0.0, 2.919], [1.573, 2.724, 2.919], [3.145, 5.448, 2.919], [4.718, 8.172, 2.919], [3.145, 10.896, 2.919], [4.718, 2.724, 2.919], [6.292, 5.444, 4.783], [1.574, 8.184, 4.794], [0.001, 0.002, 4.811], [1.574, 2.716, 4.802], [3.146, 5.444, 4.783], [4.719, 8.184, 4.794], [3.146, 10.898, 4.81], [4.719, 2.716, 4.802], [4.718, 6.361, 5.353], [0.0, 9.089, 5.412], [4.718, 0.899, 5.443], [0.0, 3.626, 5.388], [1.573, 6.361, 5.353], [3.146, 9.089, 5.412], [1.573, 0.899, 5.443], [3.145, 3.626, 5.388], [1.572, 6.377, 7.266], [4.718, 6.377, 7.266], [-0.001, 3.626, 7.322], [3.145, 3.626, 7.322], [-0.0, 9.078, 7.356], [3.145, 9.078, 7.357], [4.717, 0.899, 7.397], [1.572, 0.899, 7.397], [3.145, 5.473, 7.94], [-0.001, 5.473, 7.94], [4.717, 2.726, 8.033], [1.572, 2.726, 8.033], [1.572, 8.16, 8.009], [4.717, 8.16, 8.009], [-0.001, 10.884, 8.155], [3.144, 10.884, 8.156], [3.147, 5.51, 9.764], [0.001, 5.509, 9.764], [1.572, 2.768, 9.889], [4.718, 2.768, 9.889], [4.718, 8.155, 9.873], [1.573, 8.155, 9.873], [0.0, 10.802, 10.176], [3.146, 10.802, 10.177], [-0.001, 3.759, 10.458], [3.144, 3.759, 10.458], [0.0, 8.894, 10.545], [3.145, 8.894, 10.544], [1.574, 6.347, 10.55], [4.719, 6.347, 10.55], [1.571, 1.0, 10.656], [4.717, 1.0, 10.656], [1.576, 4.639, 11.927], [4.719, 4.639, 11.926], [3.141, 7.109, 12.22], [6.286, 7.111, 12.22], [1.575, 1.411, 12.664], [4.726, 1.411, 12.664], [1.572, 8.941, 13.565], [4.716, 8.941, 13.565], [0.001, 3.32, 13.734], [3.147, 3.311, 13.734], [1.57, 5.755, 14.328], [4.712, 5.756, 14.327], [3.148, 0.126, 14.533], [0.002, 0.119, 14.542], [1.565, 2.237, 15.572], [3.142, 7.854, 15.334], [4.725, 2.237, 15.572], [-0.002, 7.857, 15.335], [1.591, 9.856, 16.488], [3.145, 4.547, 16.306], [4.702, 9.851, 16.484], [-0.004, 4.572, 16.303], [1.572, 6.52, 17.288], [3.147, 0.967, 17.47], [4.713, 6.525, 17.284], [0.0, 0.936, 17.489], [1.56, 3.276, 18.195], [3.143, 8.585, 18.368], [4.722, 3.277, 18.199], [0.003, 8.598, 18.347], [1.639, 10.544, 19.367], [3.148, 5.32, 19.199], [4.657, 10.537, 19.351], [-0.008, 5.332, 19.216], [1.584, 7.327, 20.313], [3.134, 1.952, 20.104], [4.714, 7.327, 20.303], [-0.007, 1.931, 20.113]]}, "structure_relaxed_in_r2scan": {"lattice_angstrom": [[6.291, 0.0, 0.0], [0.0, 10.896, 0.0], [0.251, 0.44, 34.918]], "species": ["Ti", "Ti", "Ti", "Ti", "Pd", "Pd", "Pd", "Pd", "Ti", "Ti", "Ti", "Ti", "N", "N", "Ti", "Ti", "N", "Ti", "Ti", "N", "N", "N", "N", "N", "Ti", "Ti", "N", "Ga", "N", "Ga", "Ga", "N", "N", "N", "N", "N", "Ga", "N", "Ga", "Ga", "Ga", "Ga", "Al", "Al", "Al", "Al", "Al", "Al", "Al", "Al", "N", "N", "N", "N", "N", "N", "N", "N", "Ga", "Ga", "Ga", "Ga", "Ga", "Ga", "Ga", "Ga", "N", "N", "N", "N", "N", "N", "N", "N", "Al", "Al", "Al", "Al", "Al", "Al", "Al", "Al", "N", "N", "N", "N", "N", "N", "N", "N", "Ga", "Ga", "Ga", "Ga", "Ga", "Ga", "Ga", "Ga", "N", "N", "N", "N", "N", "N", "N", "N", "Al", "Al", "Al", "Al", "Al", "Al", "Al", "Al", "N", "N", "N", "N", "N", "N", "N", "N", "Ga", "Ga", "Ga", "Ga", "Ga", "Ga", "Ga", "Ga", "N", "N", "N", "N", "N", "N", "N", "N", "Al", "Al", "Al", "Al", "Al", "Al", "Ti", "Ti", "N", "N", "N", "N", "N", "N", "N", "N", "Ti", "Ti", "Ti", "Ti", "Ti", "Ti", "Pd", "Pd", "Pd", "Pd", "Ti", "Ti", "Ti", "Ti", "Ti", "Ti", "Ti", "Ti", "Pd", "Pd", "Pd", "Pd", "Ti", "Ti", "Ti", "Ti", "Ti", "Ti", "Ti", "Ti", "Pd", "Pd", "Pd", "Pd", "Ti", "Ti", "Ti", "Ti"], "cartesian_positions_angstrom": [[-0.241, 9.018, -13.762], [2.91, 8.95, -13.428], [1.308, 3.682, -13.828], [4.465, 3.69, -13.792], [4.427, 0.237, -13.109], [1.35, 0.297, -13.11], [2.917, 5.598, -12.891], [-0.26, 5.652, -12.917], [5.951, 2.335, -11.776], [2.992, 2.382, -11.797], [4.731, 7.773, -11.51], [1.118, 7.758, -11.492], [4.399, 1.004, -11.148], [1.186, 0.925, -11.155], [1.317, 4.77, -10.824], [4.49, 4.634, -10.683], [2.913, 8.598, -11.343], [2.853, 10.648, -10.582], [-0.375, 10.609, -10.722], [-0.159, 8.71, -10.301], [-0.157, 3.591, -9.99], [4.401, 6.425, -9.884], [1.464, 6.43, -9.874], [2.851, 3.621, -9.986], [1.456, 2.147, -9.669], [2.937, 7.643, -9.587], [2.62, 0.785, -8.882], [-0.111, 8.948, -8.363], [-0.357, 0.081, -8.732], [4.321, 0.831, -7.966], [3.023, 3.616, -7.981], [4.721, 8.152, -7.328], [1.518, 8.2, -7.414], [3.037, 5.424, -7.282], [1.387, 2.695, -7.334], [4.553, 2.648, -7.292], [1.151, 0.589, -7.527], [-0.128, 5.377, -7.268], [3.179, 9.443, -7.804], [-0.211, 3.589, -7.99], [1.407, 6.285, -7.922], [4.649, 6.316, -7.951], [6.241, 5.43, -5.374], [1.547, 8.178, -5.477], [0.118, 0.006, -5.307], [1.539, 2.736, -5.419], [3.103, 5.448, -5.389], [4.728, 8.169, -5.434], [3.201, 10.86, -5.37], [4.68, 2.708, -5.397], [4.685, 6.358, -4.813], [0.002, 9.082, -4.82], [4.777, 0.892, -4.815], [-0.036, 3.616, -4.81], [1.529, 6.363, -4.832], [3.137, 9.05, -4.822], [1.669, 0.948, -4.743], [3.116, 3.632, -4.818], [4.718, 6.356, -2.846], [0.0, 9.08, -2.846], [4.718, 0.908, -2.846], [0.0, 3.632, -2.846], [1.573, 6.356, -2.846], [3.145, 9.08, -2.846], [1.573, 0.908, -2.846], [3.145, 3.632, -2.846], [6.291, 5.448, -2.178], [1.573, 8.172, -2.178], [0.0, 0.0, -2.178], [1.573, 2.724, -2.178], [3.145, 5.448, -2.178], [4.718, 8.172, -2.178], [3.145, 10.896, -2.178], [4.718, 2.724, -2.178], [6.291, 5.448, -0.286], [1.573, 8.172, -0.286], [0.0, 0.0, -0.286], [1.573, 2.724, -0.286], [3.145, 5.448, -0.286], [4.718, 8.172, -0.286], [3.145, 10.896, -0.286], [4.718, 2.724, -0.286], [4.718, 6.356, 0.286], [0.0, 9.08, 0.286], [4.718, 0.908, 0.286], [0.0, 3.632, 0.286], [1.573, 6.356, 0.286], [3.145, 9.08, 0.286], [1.573, 0.908, 0.286], [3.145, 3.632, 0.286], [4.718, 6.356, 2.252], [0.0, 9.08, 2.252], [4.718, 0.908, 2.252], [0.0, 3.632, 2.252], [1.573, 6.356, 2.252], [3.145, 9.08, 2.252], [1.573, 0.908, 2.252], [3.145, 3.632, 2.252], [6.291, 5.448, 2.919], [1.573, 8.172, 2.919], [0.0, 0.0, 2.919], [1.573, 2.724, 2.919], [3.145, 5.448, 2.919], [4.718, 8.172, 2.919], [3.145, 10.896, 2.919], [4.718, 2.724, 2.919], [6.291, 5.447, 4.799], [1.573, 8.189, 4.814], [-0.0, 0.004, 4.827], [1.572, 2.714, 4.82], [3.145, 5.447, 4.799], [4.718, 8.189, 4.814], [3.145, 10.9, 4.827], [4.718, 2.714, 4.82], [4.718, 6.366, 5.344], [-0.0, 9.09, 5.405], [4.718, 0.901, 5.422], [-0.0, 3.632, 5.374], [1.573, 6.365, 5.344], [3.145, 9.091, 5.405], [1.573, 0.901, 5.422], [3.145, 3.632, 5.374], [1.572, 6.383, 7.278], [4.718, 6.383, 7.278], [-0.0, 3.623, 7.331], [3.145, 3.623, 7.33], [-0.0, 9.105, 7.385], [3.145, 9.106, 7.386], [4.718, 0.881, 7.418], [1.573, 0.881, 7.418], [3.145, 5.474, 7.919], [-0.0, 5.474, 7.918], [4.718, 2.722, 7.991], [1.572, 2.722, 7.991], [1.573, 8.165, 7.992], [4.718, 8.165, 7.992], [-0.0, 10.894, 8.139], [3.145, 10.894, 8.14], [3.145, 5.484, 9.773], [-0.0, 5.484, 9.773], [1.571, 2.761, 9.866], [4.718, 2.761, 9.866], [4.717, 8.143, 9.88], [1.572, 8.143, 9.88], [-0.0, 10.789, 10.271], [3.145, 10.79, 10.276], [-0.001, 3.732, 10.385], [3.144, 3.731, 10.387], [-0.0, 8.887, 10.52], [3.145, 8.888, 10.522], [1.572, 6.335, 10.497], [4.718, 6.335, 10.498], [1.572, 0.994, 10.606], [4.719, 0.995, 10.606], [1.575, 4.599, 11.909], [4.717, 4.6, 11.909], [3.144, 7.045, 12.161], [6.289, 7.048, 12.16], [1.571, 1.405, 12.609], [4.721, 1.404, 12.61], [1.572, 8.884, 13.481], [4.717, 8.886, 13.482], [0.0, 3.278, 13.747], [3.148, 3.272, 13.748], [1.571, 5.767, 14.301], [4.714, 5.769, 14.3], [3.146, 0.08, 14.45], [-0.001, 0.071, 14.453], [1.566, 2.149, 15.523], [3.143, 7.856, 15.279], [4.723, 2.15, 15.526], [-0.001, 7.854, 15.277], [1.59, 9.868, 16.444], [3.138, 4.471, 16.323], [4.701, 9.867, 16.45], [-0.008, 4.497, 16.322], [1.573, 6.525, 17.232], [3.144, 0.991, 17.445], [4.711, 6.527, 17.228], [-0.004, 0.962, 17.456], [1.556, 3.255, 18.184], [3.144, 8.586, 18.313], [4.719, 3.26, 18.194], [0.002, 8.585, 18.282], [1.631, 10.565, 19.314], [3.142, 5.32, 19.171], [4.664, 10.565, 19.312], [-0.008, 5.321, 19.173], [1.585, 7.363, 20.281], [3.136, 2.018, 20.108], [4.719, 7.381, 20.271], [-0.018, 1.983, 20.129]]}}, {"contact_face": "(110)", "contact_strains_percent": [4.6, -6.0], "area_angstrom2": 42.8, "formula": "Al20Ga20N46Pd14Ti30", "electron_barrier_eV": 1.13, "hole_barrier_eV": 3.05, "interface_energy_J_per_m2": -0.66, "rough_electron_barrier_at_the_opposite_face_eV": 1.21, "k_mesh": [6, 4, 1], "largest_force_eV_per_angstrom": 0.152, "relaxation_settled": true, "thickest_mixed_layer_angstrom": 1.5, "contact_atoms": 44, "contact_atoms_over_3.6_angstrom_from_the_semiconductors": 23, "structure_from_the_learned_potential": {"lattice_angstrom": [[4.718, 2.724, 0.0], [-6.291, 5.448, 0.0], [-3.184, 0.291, 37.648]], "species": ["Ti", "Ti", "Ti", "Pd", "Pd", "Ti", "Pd", "Pd", "Ti", "N", "Ti", "Ti", "N", "Ti", "N", "Ti", "N", "Ti", "N", "Ga", "N", "Ga", "N", "N", "Ga", "N", "N", "Ga", "Ga", "Al", "Al", "Al", "Al", "Al", "N", "N", "N", "N", "N", "Ga", "Ga", "Ga", "Ga", "Ga", "N", "N", "N", "N", "N", "Al", "Al", "Al", "Al", "Al", "N", "N", "N", "N", "N", "Ga", "Ga", "Ga", "Ga", "Ga", "N", "N", "N", "N", "N", "Al", "Al", "Al", "Al", "Al", "N", "N", "N", "N", "N", "Ga", "Ga", "Ga", "Ga", "Ga", "N", "N", "N", "N", "N", "Al", "Al", "Al", "Al", "Al", "N", "N", "N", "N", "N", "Ti", "Ti", "Ti", "Ti", "Pd", "Pd", "N", "Pd", "Ti", "Pd", "Ti", "Ti", "Ti", "Ti", "Ti", "Ti", "Ti", "Pd", "Pd", "Ti", "Ti", "Ti", "Ti", "Pd", "Pd", "Ti", "Ti", "Ti", "Ti", "Pd", "Pd"], "cartesian_positions_angstrom": [[-3.069, 4.621, -14.267], [1.276, 1.078, -13.738], [2.47, 3.407, -14.377], [-0.972, 2.932, -13.905], [-1.669, 6.913, -14.117], [0.324, 5.104, -13.68], [-0.932, 0.666, -12.355], [-2.119, 5.023, -12.061], [-4.76, 4.459, -11.635], [0.683, 5.19, -11.629], [1.058, 3.134, -11.434], [-3.203, 6.854, -10.589], [1.264, 1.066, -11.579], [-2.146, 2.672, -10.756], [2.783, 3.394, -10.332], [-0.397, 5.045, -10.027], [-1.262, 6.894, -9.893], [0.094, 0.859, -9.988], [-0.218, 3.02, -9.838], [-1.561, 6.431, -7.886], [0.0, 5.397, -7.426], [-0.012, 3.468, -7.858], [0.02, 0.088, -7.333], [-3.09, 5.398, -7.304], [-3.097, 3.614, -8.214], [1.577, 2.7, -7.189], [-1.63, 2.729, -7.21], [3.064, 3.66, -7.734], [-4.544, 6.391, -8.054], [-3.135, 5.43, -5.399], [-1.599, 2.737, -5.329], [0.007, 5.443, -5.435], [0.02, 0.022, -5.376], [1.572, 2.709, -5.31], [-4.701, 6.342, -4.812], [-3.169, 3.628, -4.818], [-1.562, 6.362, -4.87], [3.154, 3.632, -4.814], [-0.008, 3.64, -4.826], [-4.718, 6.356, -2.846], [-3.145, 3.632, -2.846], [-1.573, 6.356, -2.846], [3.145, 3.632, -2.846], [0.0, 3.632, -2.846], [-3.145, 5.448, -2.178], [-1.573, 2.724, -2.178], [0.0, 5.448, -2.178], [0.0, 0.0, -2.178], [1.573, 2.724, -2.178], [-3.145, 5.448, -0.286], [-1.573, 2.724, -0.286], [0.0, 5.448, -0.286], [0.0, 0.0, -0.286], [1.573, 2.724, -0.286], [-4.718, 6.356, 0.286], [-3.145, 3.632, 0.286], [-1.573, 6.356, 0.286], [3.145, 3.632, 0.286], [0.0, 3.632, 0.286], [-4.718, 6.356, 2.252], [-3.145, 3.632, 2.252], [-1.573, 6.356, 2.252], [3.145, 3.632, 2.252], [0.0, 3.632, 2.252], [-3.145, 5.448, 2.919], [-1.573, 2.724, 2.919], [0.0, 5.448, 2.919], [0.0, 0.0, 2.919], [1.573, 2.724, 2.919], [-3.142, 5.448, 4.803], [-1.576, 2.731, 4.801], [-0.001, 5.452, 4.804], [0.005, -0.007, 4.802], [1.574, 2.722, 4.798], [-4.715, 6.353, 5.397], [-3.152, 3.636, 5.41], [-1.575, 6.35, 5.419], [3.15, 3.632, 5.373], [0.001, 3.635, 5.388], [3.161, 3.635, 7.299], [0.002, 3.648, 7.324], [-4.707, 6.349, 7.339], [-3.165, 3.646, 7.361], [-1.582, 6.338, 7.377], [1.588, 2.737, 7.987], [-1.572, 2.721, 7.989], [-1.574, 8.177, 8.019], [0.001, 5.438, 8.073], [-3.165, 5.451, 8.1], [1.596, 2.76, 9.82], [-1.585, 2.728, 9.829], [-1.56, 8.16, 9.872], [0.017, 5.413, 9.962], [-3.194, 5.465, 10.011], [-0.004, 3.544, 10.501], [-1.566, 6.372, 10.491], [1.498, 1.0, 10.552], [-3.097, 3.608, 10.526], [3.176, 3.648, 10.558], [0.008, 1.805, 12.058], [-1.497, 6.422, 12.456], [2.617, 2.954, 12.482], [-2.718, 3.473, 12.51], [0.172, 4.386, 12.611], [-4.247, 5.704, 12.815], [-1.436, 1.926, 13.466], [0.002, 6.259, 14.599], [4.407, 2.956, 14.571], [1.558, 1.98, 14.896], [-0.781, 3.479, 14.812], [-2.841, 5.472, 14.906], [1.971, 4.434, 14.956], [-0.976, 5.649, 17.032], [-0.553, 1.695, 17.028], [-2.633, 3.538, 17.045], [3.039, 1.965, 17.053], [-4.915, 5.34, 16.803], [0.977, 3.79, 17.24], [4.829, 2.19, 19.209], [-0.855, 3.629, 19.321], [-2.986, 5.425, 19.141], [2.653, 3.965, 19.248], [1.182, 1.768, 19.205], [0.634, 5.779, 19.336], [-0.411, 1.552, 21.432], [-1.246, 5.618, 21.412], [2.98, 1.943, 21.384], [-2.639, 3.311, 21.527], [1.092, 3.724, 21.405], [-4.518, 5.142, 21.426]]}, "structure_relaxed_in_r2scan": {"lattice_angstrom": [[4.718, 2.724, 0.0], [-6.291, 5.448, 0.0], [-3.507, 0.187, 37.618]], "species": ["Ti", "Ti", "Ti", "Pd", "Pd", "Ti", "Pd", "Pd", "Ti", "N", "Ti", "Ti", "N", "Ti", "N", "Ti", "N", "Ti", "N", "Ga", "N", "Ga", "N", "N", "Ga", "N", "N", "Ga", "Ga", "Al", "Al", "Al", "Al", "Al", "N", "N", "N", "N", "N", "Ga", "Ga", "Ga", "Ga", "Ga", "N", "N", "N", "N", "N", "Al", "Al", "Al", "Al", "Al", "N", "N", "N", "N", "N", "Ga", "Ga", "Ga", "Ga", "Ga", "N", "N", "N", "N", "N", "Al", "Al", "Al", "Al", "Al", "N", "N", "N", "N", "N", "Ga", "Ga", "Ga", "Ga", "Ga", "N", "N", "N", "N", "N", "Al", "Al", "Al", "Al", "Al", "N", "N", "N", "N", "N", "Ti", "Ti", "Ti", "Ti", "Pd", "Pd", "N", "Pd", "Ti", "Pd", "Ti", "Ti", "Ti", "Ti", "Ti", "Ti", "Ti", "Pd", "Pd", "Ti", "Ti", "Ti", "Ti", "Pd", "Pd", "Ti", "Ti", "Ti", "Ti", "Pd", "Pd"], "cartesian_positions_angstrom": [[-2.652, 4.667, -14.265], [1.562, 1.186, -13.625], [2.744, 3.658, -14.452], [-0.717, 3.018, -13.506], [-1.382, 7.008, -14.094], [0.525, 5.206, -13.562], [-0.952, 0.549, -12.355], [-2.079, 5.204, -11.997], [-4.755, 4.534, -11.582], [0.806, 5.319, -11.534], [1.116, 3.199, -11.368], [-3.174, 6.939, -10.496], [1.345, 1.123, -11.54], [-2.057, 2.731, -10.76], [2.829, 3.483, -10.128], [-0.33, 5.095, -9.991], [-1.222, 6.959, -9.895], [0.125, 0.943, -9.997], [-0.168, 3.083, -9.811], [-1.563, 6.444, -7.901], [0.002, 5.398, -7.429], [-0.015, 3.46, -7.848], [0.01, 0.091, -7.309], [-3.08, 5.398, -7.281], [-3.073, 3.62, -8.215], [1.579, 2.7, -7.169], [-1.629, 2.698, -7.213], [3.041, 3.643, -7.87], [-4.55, 6.381, -8.019], [-3.129, 5.434, -5.396], [-1.603, 2.723, -5.35], [0.01, 5.439, -5.453], [0.011, 0.03, -5.39], [1.576, 2.714, -5.316], [-4.702, 6.343, -4.794], [-3.169, 3.63, -4.806], [-1.552, 6.366, -4.848], [3.153, 3.63, -4.785], [-0.014, 3.636, -4.811], [-4.718, 6.356, -2.846], [-3.145, 3.632, -2.846], [-1.573, 6.356, -2.846], [3.145, 3.632, -2.846], [0.0, 3.632, -2.846], [-3.145, 5.448, -2.178], [-1.573, 2.724, -2.178], [0.0, 5.448, -2.178], [0.0, 0.0, -2.178], [1.573, 2.724, -2.178], [-3.145, 5.448, -0.286], [-1.573, 2.724, -0.286], [0.0, 5.448, -0.286], [0.0, 0.0, -0.286], [1.573, 2.724, -0.286], [-4.718, 6.356, 0.286], [-3.145, 3.632, 0.286], [-1.573, 6.356, 0.286], [3.145, 3.632, 0.286], [0.0, 3.632, 0.286], [-4.718, 6.356, 2.252], [-3.145, 3.632, 2.252], [-1.573, 6.356, 2.252], [3.145, 3.632, 2.252], [0.0, 3.632, 2.252], [-3.145, 5.448, 2.919], [-1.573, 2.724, 2.919], [0.0, 5.448, 2.919], [0.0, 0.0, 2.919], [1.573, 2.724, 2.919], [-3.146, 5.448, 4.813], [-1.574, 2.73, 4.811], [-0.003, 5.452, 4.814], [0.004, -0.007, 4.811], [1.572, 2.722, 4.808], [-4.718, 6.354, 5.386], [-3.15, 3.636, 5.393], [-1.577, 6.351, 5.404], [3.15, 3.632, 5.361], [0.002, 3.636, 5.381], [3.161, 3.63, 7.303], [0.001, 3.646, 7.338], [-4.708, 6.347, 7.348], [-3.163, 3.647, 7.362], [-1.584, 6.34, 7.382], [1.591, 2.733, 7.96], [-1.577, 2.715, 7.962], [-1.574, 8.175, 8.004], [0.0, 5.446, 8.042], [-3.162, 5.449, 8.077], [1.59, 2.764, 9.824], [-1.575, 2.724, 9.827], [-1.56, 8.164, 9.886], [0.014, 5.407, 9.958], [-3.198, 5.459, 10.019], [-0.004, 3.56, 10.408], [-1.572, 6.372, 10.468], [1.504, 1.006, 10.51], [-3.097, 3.6, 10.492], [3.173, 3.638, 10.538], [-0.054, 1.799, 12.08], [-1.508, 6.321, 12.43], [2.605, 2.873, 12.486], [-2.812, 3.417, 12.484], [0.147, 4.341, 12.577], [-4.31, 5.604, 12.746], [-1.466, 1.857, 13.467], [-0.096, 6.247, 14.602], [4.362, 2.884, 14.562], [1.478, 1.921, 14.831], [-0.836, 3.461, 14.75], [-2.928, 5.435, 14.86], [1.924, 4.368, 14.945], [-1.076, 5.664, 17.02], [-0.674, 1.683, 16.999], [-2.711, 3.54, 17.017], [2.924, 1.953, 17.008], [-5.03, 5.341, 16.787], [0.838, 3.794, 17.198], [4.7, 2.224, 19.181], [-1.017, 3.659, 19.334], [-3.122, 5.433, 19.096], [2.541, 4.02, 19.224], [1.1, 1.791, 19.177], [0.541, 5.775, 19.333], [-0.549, 1.652, 21.431], [-1.426, 5.594, 21.335], [2.966, 1.974, 21.414], [-2.932, 3.353, 21.638], [1.122, 3.693, 21.404], [-4.744, 5.254, 21.287]]}}, {"contact_face": "(110)", "contact_strains_percent": [4.6, 0.3], "area_angstrom2": 68.5, "formula": "Al32Ga33N73Pd19Ti42", "electron_barrier_eV": 1.81, "hole_barrier_eV": 2.37, "interface_energy_J_per_m2": -0.26, "rough_electron_barrier_at_the_opposite_face_eV": 1.0, "k_mesh": [6, 2, 1], "largest_force_eV_per_angstrom": 0.101, "relaxation_settled": true, "thickest_mixed_layer_angstrom": 1.5, "contact_atoms": 61, "contact_atoms_over_3.6_angstrom_from_the_semiconductors": 33, "structure_from_the_learned_potential": {"lattice_angstrom": [[4.718, 2.724, 0.0], [-6.291, 10.896, 0.0], [0.792, 2.239, 36.685]], "species": ["Ti", "Ti", "Ti", "Pd", "Ti", "Pd", "Ti", "Ti", "Pd", "N", "Pd", "Pd", "N", "Ti", "Ti", "Ti", "Ti", "Ti", "Ti", "N", "N", "N", "N", "N", "N", "Ti", "Ga", "Ga", "Ga", "Ga", "N", "N", "N", "N", "N", "N", "Ga", "N", "N", "Ga", "Ga", "Ga", "Al", "Al", "Al", "Al", "Al", "Al", "Al", "Al", "N", "N", "N", "N", "N", "N", "N", "N", "Ga", "Ga", "Ga", "Ga", "Ga", "Ga", "Ga", "Ga", "N", "N", "N", "N", "N", "N", "N", "N", "Al", "Al", "Al", "Al", "Al", "Al", "Al", "Al", "N", "N", "N", "N", "N", "N", "N", "N", "Ga", "Ga", "Ga", "Ga", "Ga", "Ga", "Ga", "Ga", "N", "N", "N", "N", "N", "N", "N", "N", "Al", "Al", "Al", "Al", "Al", "Al", "Al", "Al", "N", "N", "N", "N", "N", "N", "N", "N", "Ga", "Ga", "Ga", "Ga", "Ga", "Ga", "Ga", "Ga", "N", "N", "N", "N", "N", "N", "N", "N", "Al", "Al", "Al", "Al", "Al", "Al", "Al", "Al", "N", "N", "N", "N", "N", "N", "N", "N", "Ga", "Ti", "Ti", "Ti", "Ti", "Ti", "Pd", "Pd", "N", "Ti", "Pd", "Ti", "Pd", "Ti", "Ti", "Ti", "Pd", "Ti", "Ti", "Ti", "Ti", "Ti", "Ti", "Ti", "Pd", "Pd", "Pd", "Ti", "Ti", "Ti", "Ti", "Ti", "Ti", "Pd", "Pd", "Pd", "Ti", "Ti", "Ti", "Ti", "Ti", "Ti", "Pd", "Pd", "Pd"], "cartesian_positions_angstrom": [[0.088, 5.532, -13.485], [-1.242, 3.077, -13.471], [-1.79, 7.67, -13.401], [-3.632, 9.772, -13.481], [-0.354, 10.13, -13.335], [-3.183, 5.295, -13.228], [0.796, 1.024, -13.298], [-2.308, 12.198, -13.35], [2.099, 3.457, -13.408], [-1.372, 11.316, -11.918], [1.629, 5.412, -11.572], [-3.343, 7.612, -11.351], [1.051, 0.878, -11.238], [-5.069, 9.863, -10.83], [-0.29, 7.286, -10.992], [-1.775, 9.834, -10.74], [-0.77, 1.512, -10.889], [1.586, 2.753, -10.912], [-1.147, 4.459, -10.92], [-0.27, 9.013, -9.822], [-1.284, 6.162, -9.785], [-3.45, 9.38, -9.897], [-0.078, 3.156, -9.928], [1.624, 6.741, -9.992], [3.048, 3.034, -9.799], [-3.133, 5.788, -9.504], [-3.234, 9.12, -7.979], [0.001, 3.541, -8.003], [3.145, 3.546, -7.936], [1.618, 6.259, -8.015], [-3.15, 5.507, -7.445], [-4.763, 8.255, -7.244], [0.095, 5.368, -7.287], [3.148, 5.398, -7.321], [-1.658, 8.195, -7.238], [-3.08, 10.915, -7.293], [-1.555, 11.82, -8.269], [4.706, 2.677, -7.285], [1.556, 2.729, -7.237], [1.582, 0.882, -7.535], [-0.211, 9.224, -7.823], [-1.359, 6.421, -7.803], [-0.008, 10.928, -5.364], [-3.1, 10.888, -5.366], [1.568, 8.18, -5.424], [-1.596, 8.181, -5.336], [3.148, 5.439, -5.393], [0.032, 5.424, -5.365], [-0.021, -0.034, -5.361], [1.565, 2.743, -5.332], [-1.573, 11.802, -4.788], [-4.716, 11.794, -4.868], [0.004, 9.081, -4.856], [-3.149, 9.086, -4.804], [1.582, 6.37, -4.857], [-1.566, 6.341, -4.872], [3.144, 3.633, -4.822], [-0.012, 3.626, -4.815], [-1.573, 11.804, -2.846], [-4.718, 11.804, -2.846], [0.0, 9.08, -2.846], [-3.145, 9.08, -2.846], [1.573, 6.356, -2.846], [-1.573, 6.356, -2.846], [3.145, 3.632, -2.846], [0.0, 3.632, -2.846], [0.0, 10.896, -2.178], [-3.145, 10.896, -2.178], [1.573, 8.172, -2.178], [-1.573, 8.172, -2.178], [3.145, 5.448, -2.178], [0.0, 5.448, -2.178], [0.0, 0.0, -2.178], [1.573, 2.724, -2.178], [0.0, 10.896, -0.286], [-3.145, 10.896, -0.286], [1.573, 8.172, -0.286], [-1.573, 8.172, -0.286], [3.145, 5.448, -0.286], [0.0, 5.448, -0.286], [0.0, 0.0, -0.286], [1.573, 2.724, -0.286], [-1.573, 11.804, 0.286], [-4.718, 11.804, 0.286], [0.0, 9.08, 0.286], [-3.145, 9.08, 0.286], [1.573, 6.356, 0.286], [-1.573, 6.356, 0.286], [3.145, 3.632, 0.286], [0.0, 3.632, 0.286], [-1.573, 11.804, 2.252], [-4.718, 11.804, 2.252], [0.0, 9.08, 2.252], [-3.145, 9.08, 2.252], [1.573, 6.356, 2.252], [-1.573, 6.356, 2.252], [3.145, 3.632, 2.252], [0.0, 3.632, 2.252], [0.0, 10.896, 2.919], [-3.145, 10.896, 2.919], [1.573, 8.172, 2.919], [-1.573, 8.172, 2.919], [3.145, 5.448, 2.919], [0.0, 5.448, 2.919], [0.0, 0.0, 2.919], [1.573, 2.724, 2.919], [0.003, 10.9, 4.808], [-3.141, 10.897, 4.806], [1.572, 8.172, 4.806], [-1.573, 8.173, 4.81], [3.145, 5.446, 4.809], [-0.002, 5.447, 4.803], [0.003, 0.0, 4.807], [1.574, 2.724, 4.808], [-1.57, 11.804, 5.395], [-4.714, 11.802, 5.389], [0.001, 9.082, 5.389], [-3.144, 9.084, 5.398], [1.566, 6.354, 5.39], [-1.573, 6.353, 5.394], [3.147, 3.629, 5.393], [-0.002, 3.633, 5.39], [-4.707, 11.802, 7.339], [0.0, 9.088, 7.337], [1.555, 6.351, 7.338], [-0.007, 3.632, 7.341], [-1.576, 6.354, 7.345], [-1.562, 11.808, 7.349], [3.149, 3.626, 7.347], [-3.143, 9.094, 7.355], [3.131, 5.455, 8.002], [1.563, 2.718, 8.01], [-1.568, 8.171, 8.009], [1.567, 8.165, 8.019], [-6.274, 10.898, 8.027], [-4.712, 8.174, 8.032], [-3.134, 10.916, 8.046], [-0.012, 5.442, 8.051], [3.124, 5.407, 9.868], [1.542, 8.158, 9.883], [1.589, 2.728, 9.885], [-1.592, 8.206, 9.881], [0.002, 0.028, 9.907], [-4.662, 8.188, 9.916], [-3.106, 10.884, 9.934], [-0.043, 5.419, 9.935], [3.141, 3.62, 10.384], [-3.122, 9.094, 10.458], [0.001, 9.08, 10.463], [-0.018, 3.579, 10.486], [-1.623, 6.367, 10.493], [1.546, 6.342, 10.515], [1.587, 0.92, 10.54], [-1.516, 11.835, 10.538], [-0.033, 8.953, 12.423], [-0.1, 3.364, 12.459], [-1.709, 6.433, 12.451], [1.504, 6.071, 12.473], [-4.502, 11.838, 12.489], [-1.412, 11.954, 12.5], [3.055, 3.784, 12.56], [-2.812, 9.656, 12.63], [-0.233, 5.29, 12.746], [0.02, 0.788, 14.596], [-2.882, 11.889, 14.65], [1.039, 7.889, 14.619], [2.935, 5.607, 14.69], [-4.325, 9.594, 14.691], [-1.032, 9.888, 14.688], [1.628, 3.167, 14.715], [-2.376, 7.535, 14.768], [-0.41, 5.305, 14.757], [-0.165, 3.08, 16.836], [-0.698, 7.615, 16.798], [-1.285, 12.164, 16.848], [1.308, 5.533, 16.848], [-4.015, 7.341, 16.829], [-4.527, 11.857, 16.831], [-2.11, 5.205, 16.815], [-2.628, 9.746, 16.852], [3.172, 3.431, 16.872], [-0.457, 5.343, 18.964], [-0.995, 9.886, 19.009], [0.076, 0.809, 19.021], [0.982, 7.795, 19.0], [-4.25, 9.606, 18.997], [1.54, 3.243, 19.0], [-2.365, 7.477, 18.966], [-2.883, 12.018, 19.01], [2.921, 5.654, 19.011], [-0.8, 7.614, 21.151], [-1.224, 12.178, 21.165], [-0.153, 3.081, 21.176], [-3.961, 7.336, 21.192], [-4.502, 11.897, 21.193], [1.254, 5.521, 21.133], [-2.654, 9.789, 21.158], [3.141, 3.449, 21.197], [-2.065, 5.154, 21.104]]}, "structure_relaxed_in_r2scan": {"lattice_angstrom": [[4.718, 2.724, 0.0], [-6.291, 10.896, 0.0], [0.805, 2.288, 36.659]], "species": ["Ti", "Ti", "Ti", "Pd", "Ti", "Pd", "Ti", "Ti", "Pd", "N", "Pd", "Pd", "N", "Ti", "Ti", "Ti", "Ti", "Ti", "Ti", "N", "N", "N", "N", "N", "N", "Ti", "Ga", "Ga", "Ga", "Ga", "N", "N", "N", "N", "N", "N", "Ga", "N", "N", "Ga", "Ga", "Ga", "Al", "Al", "Al", "Al", "Al", "Al", "Al", "Al", "N", "N", "N", "N", "N", "N", "N", "N", "Ga", "Ga", "Ga", "Ga", "Ga", "Ga", "Ga", "Ga", "N", "N", "N", "N", "N", "N", "N", "N", "Al", "Al", "Al", "Al", "Al", "Al", "Al", "Al", "N", "N", "N", "N", "N", "N", "N", "N", "Ga", "Ga", "Ga", "Ga", "Ga", "Ga", "Ga", "Ga", "N", "N", "N", "N", "N", "N", "N", "N", "Al", "Al", "Al", "Al", "Al", "Al", "Al", "Al", "N", "N", "N", "N", "N", "N", "N", "N", "Ga", "Ga", "Ga", "Ga", "Ga", "Ga", "Ga", "Ga", "N", "N", "N", "N", "N", "N", "N", "N", "Al", "Al", "Al", "Al", "Al", "Al", "Al", "Al", "N", "N", "N", "N", "N", "N", "N", "N", "Ga", "Ti", "Ti", "Ti", "Ti", "Ti", "Pd", "Pd", "N", "Ti", "Pd", "Ti", "Pd", "Ti", "Ti", "Ti", "Pd", "Ti", "Ti", "Ti", "Ti", "Ti", "Ti", "Ti", "Pd", "Pd", "Pd", "Ti", "Ti", "Ti", "Ti", "Ti", "Ti", "Pd", "Pd", "Pd", "Ti", "Ti", "Ti", "Ti", "Ti", "Ti", "Pd", "Pd", "Pd"], "cartesian_positions_angstrom": [[0.073, 5.422, -13.403], [-1.286, 3.065, -13.398], [-1.867, 7.376, -13.716], [-3.783, 9.964, -13.689], [-0.376, 10.107, -13.233], [-3.166, 5.019, -13.177], [0.73, 1.093, -13.355], [-2.37, 12.193, -13.317], [2.164, 3.474, -13.392], [-1.336, 11.379, -11.885], [1.582, 5.372, -11.461], [-2.692, 8.486, -11.802], [1.0, 0.889, -11.362], [-4.81, 9.951, -11.061], [-0.3, 7.28, -10.786], [-1.622, 10.184, -10.403], [-0.825, 1.443, -10.873], [1.502, 2.778, -10.932], [-1.188, 4.353, -10.738], [-0.091, 9.105, -9.861], [-1.429, 6.164, -9.824], [-3.361, 9.657, -9.806], [-0.129, 3.019, -9.848], [1.568, 6.883, -10.051], [2.957, 2.973, -9.775], [-3.108, 6.31, -10.79], [-3.176, 9.126, -7.943], [-0.027, 3.547, -7.949], [3.121, 3.561, -7.948], [1.561, 6.388, -8.082], [-3.148, 5.434, -7.28], [-4.695, 8.186, -7.256], [0.035, 5.401, -7.346], [3.082, 5.408, -7.332], [-1.588, 8.177, -7.301], [-3.075, 10.93, -7.228], [-1.507, 11.808, -8.182], [4.722, 2.695, -7.289], [1.544, 2.72, -7.217], [1.609, 0.888, -7.602], [0.003, 9.103, -7.899], [-1.562, 6.341, -7.891], [0.01, 10.9, -5.383], [-3.102, 10.892, -5.345], [1.569, 8.16, -5.386], [-1.576, 8.169, -5.392], [3.119, 5.44, -5.415], [0.01, 5.437, -5.418], [-0.012, -0.028, -5.371], [1.557, 2.737, -5.331], [-1.554, 11.804, -4.786], [-4.717, 11.795, -4.824], [-0.001, 9.075, -4.816], [-3.135, 9.079, -4.801], [1.565, 6.346, -4.818], [-1.565, 6.346, -4.834], [3.144, 3.629, -4.814], [-0.025, 3.628, -4.82], [-1.573, 11.804, -2.846], [-4.718, 11.804, -2.846], [0.0, 9.08, -2.846], [-3.145, 9.08, -2.846], [1.573, 6.356, -2.846], [-1.573, 6.356, -2.846], [3.145, 3.632, -2.846], [0.0, 3.632, -2.846], [0.0, 10.896, -2.178], [-3.145, 10.896, -2.178], [1.573, 8.172, -2.178], [-1.573, 8.172, -2.178], [3.145, 5.448, -2.178], [0.0, 5.448, -2.178], [0.0, 0.0, -2.178], [1.573, 2.724, -2.178], [0.0, 10.896, -0.286], [-3.145, 10.896, -0.286], [1.573, 8.172, -0.286], [-1.573, 8.172, -0.286], [3.145, 5.448, -0.286], [0.0, 5.448, -0.286], [0.0, 0.0, -0.286], [1.573, 2.724, -0.286], [-1.573, 11.804, 0.286], [-4.718, 11.804, 0.286], [0.0, 9.08, 0.286], [-3.145, 9.08, 0.286], [1.573, 6.356, 0.286], [-1.573, 6.356, 0.286], [3.145, 3.632, 0.286], [0.0, 3.632, 0.286], [-1.573, 11.804, 2.252], [-4.718, 11.804, 2.252], [0.0, 9.08, 2.252], [-3.145, 9.08, 2.252], [1.573, 6.356, 2.252], [-1.573, 6.356, 2.252], [3.145, 3.632, 2.252], [0.0, 3.632, 2.252], [0.0, 10.896, 2.919], [-3.145, 10.896, 2.919], [1.573, 8.172, 2.919], [-1.573, 8.172, 2.919], [3.145, 5.448, 2.919], [0.0, 5.448, 2.919], [0.0, 0.0, 2.919], [1.573, 2.724, 2.919], [0.003, 10.899, 4.816], [-3.142, 10.896, 4.813], [1.57, 8.173, 4.813], [-1.574, 8.174, 4.82], [3.142, 5.447, 4.817], [-0.004, 5.448, 4.808], [0.001, -0.0, 4.815], [1.574, 2.725, 4.815], [-1.57, 11.804, 5.386], [-4.714, 11.802, 5.379], [0.001, 9.083, 5.388], [-3.145, 9.084, 5.397], [1.563, 6.356, 5.383], [-1.574, 6.354, 5.388], [3.147, 3.631, 5.388], [-0.002, 3.636, 5.379], [-4.707, 11.801, 7.338], [0.0, 9.089, 7.351], [1.552, 6.355, 7.342], [-0.008, 3.634, 7.339], [-1.575, 6.352, 7.35], [-1.562, 11.806, 7.35], [3.146, 3.626, 7.358], [-3.144, 9.092, 7.37], [3.129, 5.462, 7.977], [1.557, 2.715, 7.988], [-1.566, 8.166, 7.999], [1.569, 8.167, 8.012], [-6.272, 10.895, 8.001], [-4.716, 8.174, 8.027], [-3.133, 10.917, 8.032], [-0.011, 5.442, 8.038], [3.12, 5.404, 9.861], [1.544, 8.162, 9.898], [1.586, 2.724, 9.883], [-1.594, 8.2, 9.89], [-0.008, 0.034, 9.896], [-4.675, 8.197, 9.937], [-3.108, 10.887, 9.941], [-0.039, 5.412, 9.94], [3.133, 3.624, 10.317], [-3.12, 9.096, 10.429], [-0.003, 9.085, 10.445], [-0.024, 3.569, 10.47], [-1.617, 6.368, 10.494], [1.552, 6.34, 10.498], [1.583, 0.917, 10.522], [-1.528, 11.847, 10.536], [-0.019, 8.898, 12.398], [-0.122, 3.311, 12.443], [-1.665, 6.403, 12.47], [1.497, 6.087, 12.459], [-4.544, 11.794, 12.466], [-1.557, 12.064, 12.491], [3.088, 3.666, 12.547], [-2.793, 9.637, 12.612], [-0.201, 5.243, 12.712], [-0.012, 0.757, 14.609], [-2.911, 11.798, 14.703], [1.04, 7.882, 14.584], [2.916, 5.562, 14.677], [-4.346, 9.551, 14.611], [-1.034, 9.884, 14.635], [1.632, 3.118, 14.65], [-2.377, 7.548, 14.73], [-0.371, 5.288, 14.745], [-0.171, 3.088, 16.781], [-0.689, 7.62, 16.767], [-1.291, 12.14, 16.814], [1.324, 5.55, 16.813], [-4.027, 7.338, 16.809], [-4.544, 11.85, 16.788], [-2.108, 5.251, 16.782], [-2.632, 9.715, 16.825], [3.148, 3.406, 16.829], [-0.449, 5.349, 18.921], [-0.984, 9.883, 19.025], [0.05, 0.806, 18.942], [1.022, 7.793, 18.945], [-4.265, 9.599, 18.938], [1.508, 3.246, 18.954], [-2.328, 7.476, 18.886], [-2.896, 12.029, 18.954], [2.908, 5.627, 18.97], [-0.691, 7.597, 21.04], [-1.181, 12.171, 21.125], [-0.216, 3.114, 21.105], [-3.814, 7.367, 21.128], [-4.614, 11.955, 21.115], [1.25, 5.526, 21.096], [-2.83, 9.958, 21.089], [3.156, 3.457, 21.076], [-2.088, 5.18, 21.108]]}}], "notes_on_the_results": {"notes": ["in cells 2 and 3 one or more of the contact's atoms have at least four N neighbours, as in their nitride, which the mixed layer's thickness can miss; the barrier is that of this reacted interface", "in cells 1, 2, 3 and 4 the two interfaces together hold much more N than the semiconductor's formula gives, as the search could add and remove atoms; a real contact with less N to draw on could have another barrier", "in 2 of its 4 cells the two crystals have mixed, so the interface isn't abrupt: the barrier there is that of the mixed layer found, and not of the contact's own crystal and face, and the interface energy includes the heat of that reaction, as far as this thin cell and short search let it go", "the search could add or remove atoms at the chemical potentials given, as if from a reservoir, and the interface energy includes what that gained; had the two crystals been their only source, with pure elements left over or the alloy's proportions shifted, the same cells would give 0.40 J/m², or less if those elements reacted in turn"]}, "run_times": ["structure search with the learned potential PET-MAD, 4 runs (130 to 199 atoms): 521 to 806 s each on 16 vCPUs (AMD EPYC, Intel Xeon).", "r²SCAN relaxation in our DFT code, 4 runs (130 to 199 atoms): 311 to 1,075 s each on 16 vCPUs (AMD EPYC, Intel Xeon).", "r²SCAN single point in our DFT code (192 atoms): 1,983 s on 16 vCPUs (Intel Xeon).", "r²SCAN single point in our DFT code, 3 runs (130 to 199 atoms): 222 to 490 s each on 16 vCPUs (AMD EPYC, Intel Xeon)."]}